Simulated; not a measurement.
{"material": "amorphous Ti₅₈Hf₃₇Ge₅ oxide", "nominal_atomic_percent": {"Ge": 1.67, "Hf": 12.33, "O": 66.67, "Ti": 19.33}, "how_its_cells_were_made": "The learned potential PET-MAD-S 1.6 cooled 6 melts of about 100 atoms (starting temperature 3600 to 4200 K) at 79 to 91 K/ps, with its pressure corrected to DFT's, to 45% of their starting temperature, and then to 300 K in a few ps. VASP, in r²SCAN+rVV10 without spin, then relaxed each glass's atoms and volume at 0 K. Springs kept the hot anions from pairing. So fast a quench leaves more disorder than a real glass has, and the composition may really crystallise or unmix.", "cell": "Number 6 of 6. One cell's values scatter about the glass's.", "atoms_in_the_cell": {"Ge": 2, "Hf": 12, "O": 66, "Ti": 19}, "structure": {"method": "A learned potential's quench, last relaxed in r²SCAN+rVV10 by our DFT code.", "cubic_cell_side_angstrom": 10.576, "positions_angstrom": {"Ge": [[5.96, 3.61, 0.23], [4.01, 3.89, 4.52]], "Hf": [[5.22, 0.7, 0.33], [10.1, 9.86, 4.04], [0.8, 7.1, 7.94], [1.05, 2.2, 3.72], [9.41, 6.21, 10.4], [1.28, 7.77, 1.37], [10.37, 9.63, 9.6], [1.04, 0.24, 6.81], [5.4, 7.98, 4.76], [6.39, 6.01, 2.21], [6.06, 10.27, 7.07], [1.58, 7.53, 4.66]], "O": [[1.23, 3.35, 7.57], [0.37, 8.25, 3.09], [9.21, 0.46, 10.53], [0.49, 7.52, 9.98], [9.61, 0.12, 5.96], [2.13, 2.06, 1.88], [9.42, 3.25, 5.96], [4.99, 2.4, 7.46], [6.69, 2.09, 10.03], [5.01, 5.21, 0.59], [5.01, 6.37, 8.78], [8.09, 4.43, 3.88], [6.83, 4.18, 6.76], [8.89, 2.24, 1.52], [0.02, 0.63, 8.45], [4.34, 8.92, 7.51], [9.84, 8.47, 7.85], [6.41, 4.29, 9.17], [8.98, 2.96, 8.55], [5.13, 0.31, 8.8], [9.73, 1.47, 3.94], [4.94, 7.48, 2.88], [5.6, 6.57, 6.41], [10.2, 5.56, 8.51], [2.81, 0.99, 7.71], [7.41, 1.21, 7.18], [3.49, 7.45, 5.43], [1.27, 9.33, 5.44], [8.29, 6.01, 1.62], [0.03, 3.85, 2.84], [2.66, 6.39, 8.33], [6.1, 7.51, 0.74], [1.78, 9.2, 8.3], [2.44, 3.91, 3.71], [2.15, 6.42, 2.99], [3.05, 6.99, 0.4], [6.96, 8.91, 5.82], [9.23, 4.2, 0.2], [4.24, 0.26, 2.17], [1.09, 9.72, 0.62], [2.46, 4.52, 0.73], [4.41, 2.21, 4.31], [6.99, 6.8, 4.08], [8.08, 6.3, 6.59], [8.87, 8.36, 0.01], [8.61, 9.89, 2.7], [3.34, 3.77, 9.11], [7.69, 6.56, 9.27], [7.03, 1.31, 4.63], [5.03, 10.02, 4.85], [7.14, 9.05, 8.28], [1.57, 1.71, 5.53], [9.43, 8.2, 5.08], [6.45, 1.19, 2.08], [2.85, 8.83, 2.22], [3.0, 0.81, 10.39], [4.52, 2.64, 0.63], [0.87, 6.43, 6.07], [6.83, 3.97, 1.72], [0.78, 2.58, 10.24], [3.54, 4.2, 6.19], [6.86, 10.03, 0.35], [0.29, 5.97, 1.32], [5.36, 4.89, 4.05], [4.25, 9.33, 10.45], [1.23, 0.22, 3.16]], "Ti": [[7.18, 8.41, 10.03], [1.5, 4.9, 2.27], [8.81, 4.05, 2.06], [3.64, 5.5, 9.93], [10.14, 3.9, 7.5], [2.4, 0.08, 1.72], [2.54, 2.68, 0.19], [7.14, 5.23, 5.11], [5.47, 0.9, 3.72], [3.09, 2.94, 7.44], [4.29, 8.1, 1.2], [8.64, 1.64, 5.47], [3.37, 10.16, 8.83], [9.6, 2.33, 10.2], [8.5, 8.12, 6.53], [6.65, 5.75, 7.97], [8.07, 0.48, 1.5], [6.62, 2.69, 8.02], [4.03, 7.14, 7.29]]}}, "density": {"method": "The volume that VASP's r²SCAN+rVV10 gave after the learned potential's quench.", "known_error": "It was 4% from the measured density (root mean square) in 45 oxide glasses and dense films.", "g_per_cm3": 5.97}, "thermal_conductivity": {"method": "Calculated by the harmonic theory of Allen and Feldman, in r²SCAN+rVV10 without spin, by our plane-wave PAW DFT code. That relaxed the cell's atoms again at its volume, to 0.003 eV/Å, and found its force constants by perturbation theory, at 500 eV and Γ. They were interpolated to 4×4×4 wavevectors, with the long-ranged forces of the Born charges. A mode's diffusivity sums its couplings to the others by the heat flux, and we gave that sum's delta function a Gaussian's standard deviation of 1.2 meV, which is four spacings of the lower half of the modes. The modes have Bose–Einstein statistics, and the structure is frozen at every temperature. Anharmonicity, the long free paths of sound waves, any electrons' heat and a film's interfaces are left out.", "known_error": "It usually reads low, and it failed its check on films. For about 55 bulk oxide glasses at room temperature, it gave a median 0.8 of the measured value, and 0.65 to 1.1 for eight in ten. About a quarter of those were measured as diffusivities, which we multiplied by our own heat capacities. For 19 oxide and nitride films the median was 0.8 too, but that range was 0.5 to 1.6, and it predicted the changes between one laboratory's films no better than assuming none. In–Zn and In–Ga–Zn oxides read 0.45 to 0.75, and no oxide of Hf or Zr could be checked. Other temperatures are nearly unchecked, and the cold values can be much lower still, as Si₃N₄'s was at 100 K.", "at_300_k_w_per_m_k": 0.943, "along_x_y_and_z_at_300_k_w_per_m_k": [0.892, 0.958, 0.979], "by_temperature_w_per_m_k": {"100 K": 0.41, "150 K": 0.604, "200 K": 0.753, "250 K": 0.863, "300 K": 0.943, "400 K": 1.05, "500 K": 1.1, "600 K": 1.14}}, "dielectric_response": {"method": "Perturbation theory in r²SCAN+rVV10 by our DFT code, on a shifted 2×2×2 mesh, with the ions' part from the harmonic modes at Γ. One soft mode can dominate that part in a cell.", "known_error": "These weren't themselves checked against measurements. In 356 oxide cells both constants were a median 2% above those of a method in VASP, whose static constant erred by about 25% against measured oxides. That one was 1.6 to 1.8 times too high for five of nine films with much La or Zr, and only 0.4 to 0.6 of the four highest measured constants, those of Nb₂O₅, SrTa₂O₆, LaLuO₃ and a bismuth borate.", "electronic_dielectric_constant": 4.91, "static_dielectric_constant": 21.8, "mean_born_charges_e": {"Ge": 4.09, "Hf": 5.18, "O": -2.56, "Ti": 5.18}}, "run_times": ["r²SCAN+rVV10 relaxation, perturbation theory with a field and Allen–Feldman sums in our DFT code (99 atoms): 688 s on 16 vCPUs (AMD EPYC)."]}